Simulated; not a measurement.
{"formula": "La2Pt3CuGe4", "space_group": "P-4m2", "property": "relaxed structure and formation energy", "method": {"name": "r²SCAN", "program": "our DFT code", "known_error": "On alloys and other crystals with few anions or none in our tests, it missed measured formation enthalpies by 0.05 eV per atom and volumes by 1.5% on average. Its competing phases and elements may have used any of our builds. Put on one zero, their energies agreed within 0.13 meV per atom in nine of ten, but about one magnetic run in fifty ended in another state."}, "notes": ["A learned potential took the relaxation's first steps, and DFT finished it. No distortion of lower symmetry was looked for, except any that an order of spins or orbitals brings, so the crystal may be unstable against one.", "The values with spin–orbit coupling rest on a further run, with no atom moved. All the others leave it out. In our tests on six compounds, our DFT code and VASP differed by 0.01 eV per atom on average in the coupling's effect on the formation energy.", "The hull is built from a list of measured and predicted phases of these elements, in the same method. Most of those were relaxed by a learned potential and then loosely by DFT, which in a few left the potential's cell as it was.", "In our tests the cohesive energies of 22 transition metals missed by 0.4 eV per atom on average, and a compound carries its elements' errors in proportion.", "The states at the Fermi level are averaged over about 0.1 eV.", "A label such as Pt1 counts that element's sites, in the structure's order.", "The formation energy is relative to double hcp La, fcc Pt, fcc Cu and diamond Ge.", "Our list of phases has no other structure of this formula, so none was compared."], "values": {"formation_energy_eV_per_atom": -0.936, "energy_above_hull_meV_per_atom": 0, "cohesive_energy_eV_per_atom": 5.37, "band_gap_eV": 0.0, "states_at_fermi_level_per_eV_per_atom": 0.44, "unenhanced_sommerfeld_coefficient_mJ_per_K2_per_mol_of_atoms": 1.04, "density_g_per_cm3": 10.51, "volume_Å3_per_atom": 19.22, "magnetic_order": "none", "formation_energy_with_spin_orbit_eV_per_atom": -0.925, "band_gap_with_spin_orbit_eV": 0.0, "states_at_fermi_level_with_spin_orbit_per_eV_per_atom": 0.45, "dimensions_of_bonding": 3, "is_polar": false, "nearest_neighbours_Å": {"Pt–Ge": 2.51, "Cu–Ge": 2.53, "La–Pt": 3.32}, "neighbours": {"La": "6 Pt (2 at 3.32 and 4 at 3.35 Å), 2 Cu at 3.32 Å and 8 Ge (4 at 3.33 and 4 at 3.34 Å) [1 more Ge at 3.78 Å]", "Pt1": "4 Ge at 2.53 Å, 4 Cu at 3.09 Å and 4 La at 3.32 Å", "Pt2": "5 Ge at 2.51 Å and 4 La at 3.35 Å", "Cu": "4 Ge at 2.53 Å, 4 Pt at 3.09 Å and 4 La at 3.32 Å", "Ge1 and Ge2": "4 Pt at 2.51 Å, 4 Ge at 3.09 Å and 4 La at 3.34 Å", "Ge3": "3 Pt (1 at 2.51 and 2 at 2.53 Å), 2 Cu at 2.53 Å and 4 La at 3.33 Å [1 more La at 3.78 Å]"}, "shortest_distances_of_other_pairs_Å": {"Pt–Pt": 3.95}, "lowest_mixture_of_other_formulas": [{"formula": "LaPt2Ge2", "space_group": "P2_1/c", "share_of_atoms": 0.75, "formation_energy_eV_per_atom": -1.045, "structure_is_from": "the Materials Project"}, {"formula": "LaCu2Ge2", "space_group": "I4/mmm", "share_of_atoms": 0.25, "formation_energy_eV_per_atom": -0.601, "structure_is_from": "the Materials Project"}], "energy_above_that_mixture_meV_per_atom": -2}, "structure": {"cell": {"a": 4.377, "c": 10.036}, "sites": [["La", "2g", 0, 0.5, 0.2489], ["Pt", "1a", 0, 0, 0], ["Pt", "2g", 0, 0.5, 0.6226], ["Cu", "1b", 0.5, 0.5, 0], ["Ge", "1c", 0.5, 0.5, 0.5], ["Ge", "1d", 0, 0, 0.5], ["Ge", "2g", 0, 0.5, 0.8726]], "relaxed_in": "r²SCAN", "before_relaxation": {"source": "a calculated one from the Alexandria database", "space_group": "P-4m2", "cell": {"a": 4.394, "c": 10.154}, "sites": [["La", "2g", 0, 0.5, 0.2466], ["Pt", "1a", 0, 0, 0], ["Pt", "2g", 0, 0.5, 0.625], ["Cu", "1b", 0.5, 0.5, 0], ["Ge", "1c", 0.5, 0.5, 0.5], ["Ge", "1d", 0, 0, 0.5], ["Ge", "2g", 0, 0.5, 0.8717]]}}, "notes_on_the_results": {"notes": ["No lower state came from starting with parallel or opposed spins."]}, "run_times": {"relaxation_and_ground_state": ["The learned potential PET-MAD, first guess at the structure, which DFT may not use (10 atoms): 14 s on 4 vCPUs (AMD EPYC).", "Our DFT code, r²SCAN single point, 8 runs (10 atoms): from 13 s (196 k-points, light settings) to 38 s (192 k-points, spin-polarised, light settings) on 4 vCPUs (AMD EPYC), summing to 3.1 min.", "Our DFT code, r²SCAN single point, 4 runs (20 atoms, spin-polarised, light settings): from 16 s (98 k-points) to 25 s (96 k-points) on 16 vCPUs (AMD EPYC), summing to 83 s.", "Our DFT code, r²SCAN relaxation (10 atoms, 196 k-points, 4 steps): 29 s on 4 vCPUs (AMD EPYC).", "Our DFT code, r²SCAN relaxation (10 atoms, 486 k-points, 4 steps): 18 s on 16 vCPUs (AMD EPYC).", "Our DFT code, r²SCAN single point with band energies (10 atoms, 256 k-points, bands at 126 k-points): 17 s on 16 vCPUs (AMD EPYC).", "Our DFT code, r²SCAN single point with density of states (10 atoms, 147 k-points, 1,176-point k-mesh for the density of states): 15 s on 16 vCPUs (AMD EPYC).", "Our DFT code, r²SCAN+SOC single point with density of states (10 atoms, 147 k-points, 1,176-point k-mesh for the density of states): 40 s on 16 vCPUs (AMD EPYC).", "Together these used 62 vCPU-minutes."]}}